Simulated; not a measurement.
{"formula": "C22H14O3", "space_group": "P-1", "property": "relaxed structure and formation energy", "method": {"name": "r²SCAN+rVV10", "program": "dft", "known_error": "On molecular and organic crystals with hydrogen in our tests, none with a Hubbard U, it put 14 formation energies 0.1 eV per atom below their measured enthalpies, and made volumes 5% too small, on average. Its competing phases and elements may have used any of our builds. Put on one zero, their energies agreed within 0.13 meV per atom in nine of ten, but about one magnetic run in fifty ended in another state."}, "notes": ["The hull is built from a list of measured and predicted phases of these elements, in the same method. Most of those were relaxed by a learned potential and then loosely by DFT, which in a few left the potential's cell as it was.", "The formation energy leaves out zero-point energy, which matters with so much hydrogen.", "The cohesive energy is relative to free atoms, and not to free molecules.", "An organic compound can lie far above the hull and still keep, since its bonds change only over high barriers.", "The groups are judged by their atoms' distances, and leave out bonds to metals.", "A label such as C1 counts that element's sites, in the structure's order.", "The formation energy is relative to graphite, H₂ molecules and O₂ molecules.", "Our list of phases has no other structure of this formula, so none was compared.", "In a crystal of molecules, the gap in r²SCAN+rVV10 was typically 35 to 45% narrower than by G₀W₀ in our tests."], "values": {"formation_energy_eV_per_atom": -0.095, "energy_above_hull_meV_per_atom": 217, "cohesive_energy_eV_per_atom": 5.5, "band_gap_eV": 2.95, "gap_is_direct": false, "least_direct_gap_eV": 3.0, "density_g_per_cm3": 1.42, "volume_Å3_per_atom": 9.79, "magnetic_order": "none", "covalent_groups_of_non_metals_per_formula_unit": {"C22H14O3": 1}, "dimensions_of_bonding": 0, "is_polar": false, "nearest_neighbours_Å": {"C–H": 1.08, "C–O": 1.22, "C–C": 1.36}, "neighbours": {"C1, C3, C6, C9, C11, C12, C14, C15, C16, C17, C19, C20, C21 and C22": "1 H at 1.08 Å and 2 C at 1.38 to 1.40 Å (C–C–C 118 to 121°)", "C2, C4, C5, C8 and C10": "3 C at 1.36 to 1.51 Å", "C7": "1 O at 1.22 Å and 2 C at 1.48 and 1.51 Å", "C13": "1 O at 1.37 Å and 2 C at 1.39 and 1.40 Å", "C18": "2 O at 1.22 and 1.38 Å and 1 C at 1.44 Å", "H1, H2, H3, H4, H5, H6, H7, H8, H9, H10, H11, H12, H13 and H14": "1 C at 1.08 Å", "O1 and O3": "1 C at 1.22 Å", "O2": "2 C at 1.37 and 1.38 Å (122° apart)"}, "lowest_mixture_of_other_formulas": [{"formula": "C", "share_of_atoms": 0.513}, {"formula": "CH4", "space_group": "I-43m", "share_of_atoms": 0.256, "formation_energy_eV_per_atom": -0.258, "structure_is_from": "the Materials Project"}, {"formula": "H2O", "space_group": "R-3", "share_of_atoms": 0.231, "formation_energy_eV_per_atom": -1.067, "structure_is_from": "the Materials Project"}], "energy_above_that_mixture_meV_per_atom": 217}, "structure": {"cell": {"a": 9.523, "b": 9.987, "c": 9.97, "alpha": 62, "beta": 78.69, "gamma": 65.74}, "sites": [["C", "2i", 0.0006, 0.1851, 0.3038], ["C", "2i", 0.0526, 0.4185, 0.2869], ["C", "2i", 0.0551, 0.0246, 0.3279], ["C", "2i", 0.1034, 0.4664, 0.7736], ["C", "2i", 0.0946, 0.2475, 0.3308], ["C", "2i", 0.1254, 0.3538, 0.9262], ["C", "2i", 0.134, 0.6484, 0.2353], ["C", "2i", 0.1613, 0.4706, 0.2944], ["C", "2i", 0.1854, 0.8892, 0.0276], ["C", "2i", 0.2064, 0.7241, 0.0879], ["C", "2i", 0.2045, 0.9215, 0.3819], ["C", "2i", 0.2305, 0.4728, 0.6767], ["C", "2i", 0.2435, 0.1405, 0.3862], ["C", "2i", 0.2471, 0.9636, 0.8869], ["C", "2i", 0.2737, 0.25, 0.9813], ["C", "2i", 0.2909, 0.6352, 0.0049], ["C", "2i", 0.2993, 0.9779, 0.413], ["C", "2i", 0.3087, 0.3576, 0.3649], ["C", "2i", 0.3321, 0.8736, 0.8059], ["C", "2i", 0.354, 0.7094, 0.8648], ["C", "2i", 0.3782, 0.368, 0.7319], ["C", "2i", 0.4, 0.2572, 0.8845], ["H", "2i", -0.0176, 0.9771, 0.3066], ["H", "2i", 0.027, 0.3485, 1.0017], ["H", "2i", 0.1149, 0.7344, 0.7386], ["H", "2i", 0.1198, 0.9574, 0.0921], ["H", "2i", 0.2124, 0.5582, 0.5577], ["H", "2i", 0.2291, 0.0916, 0.8398], ["H", "2i", 0.2471, 0.7957, 0.3997], ["H", "2i", 0.2901, 0.162, 0.0997], ["H", "2i", 0.3062, 0.5081, 0.0484], ["H", "2i", 0.3807, 0.9319, 0.6962], ["H", "2i", 0.4177, 0.6403, 0.8004], ["H", "2i", 0.4153, 0.8986, 0.4551], ["H", "2i", 0.4756, 0.3743, 0.6553], ["H", "2i", 0.5153, 0.1759, 0.9278], ["O", "2i", 0.0533, 0.7239, 0.3071], ["O", "2i", 0.3421, 0.1942, 0.4114], ["O", "2i", 0.4049, 0.3944, 0.3888]], "relaxed_in": "r²SCAN+rVV10", "before_relaxation": {"source": "a measured one from the Crystallography Open Database", "space_group": "P-1", "cell": {"a": 9.696, "b": 10.159, "c": 10.316, "alpha": 61.42, "beta": 78.79, "gamma": 65.59}, "sites": [["C", "2i", 0.0107, 0.1837, 0.303], ["C", "2i", 0.0579, 0.4185, 0.2826], ["C", "2i", 0.0648, 0.0251, 0.331], ["C", "2i", 0.0985, 0.4688, 0.7736], ["C", "2i", 0.1014, 0.2483, 0.3255], ["C", "2i", 0.1267, 0.362, 0.9207], ["C", "2i", 0.1367, 0.6457, 0.2322], ["C", "2i", 0.1625, 0.4702, 0.29], ["C", "2i", 0.1877, 0.8828, 0.0304], ["C", "2i", 0.2047, 0.7226, 0.0875], ["C", "2i", 0.2104, 0.9252, 0.3839], ["C", "2i", 0.2187, 0.4733, 0.6769], ["C", "2i", 0.2474, 0.1434, 0.3791], ["C", "2i", 0.2466, 0.9574, 0.8947], ["C", "2i", 0.2733, 0.263, 0.9701], ["C", "2i", 0.2833, 0.6384, 0.0052], ["C", "2i", 0.3021, 0.9834, 0.4091], ["C", "2i", 0.3103, 0.3579, 0.3572], ["C", "2i", 0.3243, 0.8722, 0.8147], ["C", "2i", 0.3427, 0.7133, 0.8697], ["C", "2i", 0.3643, 0.3745, 0.7269], ["C", "2i", 0.3912, 0.2696, 0.8745], ["H", "2i", 0.0034, 0.9845, 0.3145], ["H", "2i", 0.0467, 0.3567, 0.9869], ["H", "2i", 0.0879, 0.7502, 0.7316], ["H", "2i", 0.136, 0.9404, 0.0844], ["H", "2i", 0.2009, 0.5438, 0.577], ["H", "2i", 0.234, 0.0651, 0.8569], ["H", "2i", 0.2466, 0.8175, 0.4025], ["H", "2i", 0.2917, 0.1912, 0.0696], ["H", "2i", 0.2958, 0.5309, 0.042], ["H", "2i", 0.3644, 0.9226, 0.7231], ["H", "2i", 0.3954, 0.6562, 0.8155], ["H", "2i", 0.3997, 0.9157, 0.4459], ["H", "2i", 0.4447, 0.3785, 0.6611], ["H", "2i", 0.4899, 0.2033, 0.9087], ["O", "2i", 0.0625, 0.7184, 0.3027], ["O", "2i", 0.3452, 0.1977, 0.4017], ["O", "2i", 0.4031, 0.3954, 0.3785]]}}, "measured": ["Measured at 295 K: a = 9.696 Å, b = 10.159 Å, c = 10.316 Å, α = 61.42°, β = 78.79° and γ = 65.59° (Yan et al., The Journal of organic chemistry, 2015; COD 4030453). The relaxed volume is 6.1% smaller. In the measured cell, the relaxed fractional coordinates put every atom but H within 0.14 Å of its measured place, and every H within 0.32 Å. A measured place of H is often rough, above all where it was found with X-rays, which hardly see H and put it too near the atom that it is bonded to."], "notes_on_the_results": {"notes": ["DFT reaches this structure both by itself and after a learned potential has taken the relaxation's first steps. No distortion of lower symmetry was looked for, except any that an order of spins or orbitals brings, so the crystal may be unstable against one.", "Its volume ends 6% smaller than in the measured structure from which it began. The calculation leaves out thermal and zero-point expansion.", "The strongest bonds, judged by their lengths, form separate C₂₂H₁₄O₃ groups, and the shortest contact between those is H–H at 2.27 Å. Between atoms other than H it is C–O at 3.11 Å.", "No moments survive from a start with parallel spins.", "The band gap is indirect, from a point near k = (−0.33, 0.08, 0.42) to a point near k = (0.23, 0.41, 0.27). The least direct gap lies at the zone-boundary point k = (0.5, 0, 0). Here k is in the reciprocal axes of the conventional cell."]}, "run_times": {"relaxation_and_ground_state": ["The learned potential PET-MAD, first guess at the structure, which DFT may not use (78 atoms): 62 s on 4 vCPUs (AMD EPYC).", "r²SCAN+rVV10 single point, 2 runs (78 atoms, spin-polarised): 17 s (12 k-points) and 36 s (3×3×3 k-mesh) on 16 vCPUs (Intel Xeon).", "r²SCAN+rVV10 relaxation, 4 runs (78 atoms): from 23 s (8 k-points, 14 steps) to 68 s (4×4×4 k-mesh, 2 steps) on 16 vCPUs, summing to 3.2 min.", "r²SCAN+rVV10 single point with band energies, 2 runs (78 atoms, 3×3×3 k-mesh): 58 s (bands at 69 k-points) and 78 s (bands at 76 k-points) on 16 vCPUs (Intel Xeon).", "Together these used 1.8 vCPU-hours."]}}